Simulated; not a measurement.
{"formula": "C11H15N3OS", "space_group": "P-1", "property": "orbital make-up of the electronic states", "method": {"name": "r²SCAN+rVV10, with Löwdin's projections of the states", "program": "our DFT code", "known_error": "In our tests on 61 crystals, our DFT code and VASP agreed within 0.05 eV on a centre and 1 point on a share nine times in ten, but another choice of orbitals often changes a share by 10 to 60% of itself, and typically moves a centre by 0.1 eV, or by 0.3 for an early metal's d and 0.7 for a metal's p."}, "notes": ["Our DFT code projects the states on free atoms' orbitals, made orthogonal by Löwdin's method, and our own script averages over energy, so counts and shares are approximate.", "A shell's centre is the mean energy of the middle 80% of its filled states, over all its element's atoms, and its marks are the means around their 10% and 90% points. Its count includes its share of the bonds, so a formally empty shell has one too.", "What a shell has below the lowest energy that is counted, as in the 2s bands of N, O and F, is left out, so its count can be short.", "Energies are from the valence-band top, and states are counted down to −12 eV. A shell may have gaps between its marks, so its centre is a mean and needn't be a level. Weight in a distant band can pull a mark far out, and the centre too.", "The shares of the highest filled and the lowest empty state are means over any states that are degenerate with them. Those within 0.3 eV can differ, since a flatter band nearby can outweigh that state.", "The rest of the states lies in shells that aren't named, such as most elements' outer s, or in no orbital, as between the atoms.", "The remaining notes are on the crystal's structure and ground state.", "In a crystal of molecules, the gap in r²SCAN+rVV10 was typically 35 to 45% narrower than by G₀W₀ in our tests."], "structure": {"cell": {"a": 4.525, "b": 9.555, "c": 13.462, "alpha": 88.03, "beta": 87.79, "gamma": 78.3}, "sites": [["C", "2i", 0.0417, 0.4227, 0.1335], ["C", "2i", 0.0816, 0.3459, 0.7781], ["C", "2i", 0.2088, 0.4532, 0.836], ["C", "2i", 0.25, 0.8049, 0.8627], ["C", "2i", 0.2674, 0.9576, 0.3147], ["C", "2i", 0.3354, 0.3561, 0.5261], ["C", "2i", 0.363, 0.3237, 0.4159], ["C", "2i", 0.4198, 0.8616, 0.7078], ["C", "2i", 0.4412, 0.0356, 0.2538], ["C", "2i", 0.4461, 0.8265, 0.6007], ["C", "2i", 0.4638, 0.0097, 0.1491], ["H", "2i", 0.042, 0.6027, 0.2859], ["H", "2i", 0.0721, 0.7054, 0.1758], ["H", "2i", 0.1426, 0.3628, 0.1984], ["H", "2i", 0.1388, 0.3302, 0.3856], ["H", "2i", 0.2208, 0.46, 0.0897], ["H", "2i", 0.2105, 0.4646, 0.5386], ["H", "2i", 0.2184, 0.2817, 0.5668], ["H", "2i", 0.263, 0.2623, 0.7498], ["H", "2i", 0.2195, 0.8312, 0.5734], ["H", "2i", 0.3228, 0.4008, 0.9017], ["H", "2i", 0.3782, 0.4951, 0.7904], ["H", "2i", 0.3586, 0.9153, 0.9823], ["H", "2i", 0.4677, 0.4019, 0.3738], ["H", "2i", 0.4557, 0.0945, 0.4424], ["H", "2i", 0.4418, 0.6549, 0.4425], ["O", "2i", 0.3455, 0.9229, 0.1067], ["N", "2i", 0.1191, 0.8962, 0.3645], ["N", "2i", 0.2649, 0.7822, 0.7669], ["N", "2i", 0.3709, 0.9056, 0.9049], ["S", "2i", 0.0732, 0.7037, 0.947]], "relaxed_in": "r²SCAN+rVV10", "starting_structure": "a measured one from the Crystallography Open Database"}, "values": {"filled_shells": {"C 2p": {"electrons_per_atom": 2.7, "centre_eV": -4.56, "lower_mark_eV": -8.8, "upper_mark_eV": -2.0}, "H 1s": {"electrons_per_atom": 0.7, "centre_eV": -4.63, "lower_mark_eV": -9.7, "upper_mark_eV": -2.1}, "O 2p": {"electrons_per_atom": 4.7, "centre_eV": -3.25, "lower_mark_eV": -6.8, "upper_mark_eV": -0.9}, "N 2p": {"electrons_per_atom": 3.5, "centre_eV": -3.94, "lower_mark_eV": -9.5, "upper_mark_eV": -1.0}, "S 3p": {"electrons_per_atom": 3.8, "centre_eV": -2.74, "lower_mark_eV": -6.3, "upper_mark_eV": -0.3}}, "shares_within_0.3_eV_of_the_valence_band_top_percent": {"C 2p": 34, "S 3p": 30, "N 2p": 25, "O 2p": 9, "H 1s": 1, "the rest": 1}, "shares_within_0.3_eV_of_the_conduction_band_bottom_percent": {"C 2p": 68, "N 2p": 18, "S 3p": 5, "H 1s": 2, "O 2p": 1, "the rest": 6}, "shares_of_the_highest_filled_state_percent": {"C 2p": 37, "S 3p": 27, "N 2p": 23, "O 2p": 10, "H 1s": 1, "the rest": 1}, "shares_of_the_lowest_empty_state_percent": {"C 2p": 69, "N 2p": 17, "S 3p": 4, "H 1s": 2, "O 2p": 1, "the rest": 7}}, "ground_state": {"method": "r²SCAN+rVV10", "program": "our DFT code", "energy_above_hull_meV_per_atom": 166, "magnetic_order": "none"}, "notes_on_the_results": {"notes": ["The remaining notes are on the crystal's structure and ground state.", "Its volume ends 5% smaller than in the measured structure from which it began. The calculation leaves out thermal and zero-point expansion."]}, "run_times": {"this_property": ["Our DFT code, r²SCAN+rVV10 single point with density of states (62 atoms, 54 k-points, 390-point k-mesh for the density of states): 2.5 min on 16 vCPUs (AMD EPYC)."]}}